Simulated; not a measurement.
{"formula": "SrGe2O5", "space_group": "P-1", "property": "surface energy and band edges", "of": {"face": "(1 0 0)", "termination": "O, with Sr at 1.35 Å beneath it as cut"}, "method": {"name": "r²SCAN on a slab, with HSE06 for the band edges that are marked so", "program": "dft", "known_error": "In our tests on ten faces, ionisation energies were on average 0.4 eV off in HSE06 and 0.8 in r²SCAN, and up to 1.1 and 1.7 too low (MgO), and seven faces' affinities 0.3 and 0.4 eV off on average, and up to 0.9 and 1.2; the surface energy is untested."}, "notes": ["The band edges are the crystal's own, and leave out the face's states in the gap.", "The cut isn't flat, but goes round some atoms.", "The cut breaks 15.9 Sr–O (2.51 to 2.57 Å) and 5.3 Ge–O (2.04 Å) bonds per nm², for the two new faces together.", "The slab is bare and stoichiometric. A learned potential (PET-OMat) chose its cut and starting positions, from which r²SCAN relaxed it, with its middle held. A reconstruction may have been missed.", "The remaining notes are on the crystal's structure and ground state.", "The gap in r²SCAN is typically 20 to 30% too narrow, by our tests."], "structure": {"cell": {"a": 5.565, "b": 5.632, "c": 6.936, "alpha": 105.64, "beta": 101.31, "gamma": 106.67}, "sites": [["Sr", "2i", 0.3459, 0.6777, 0.2216], ["Ge", "1a", 0, 0, 0], ["Ge", "1b", 0, 0, 0.5], ["Ge", "2i", 0.3018, 0.6818, 0.7314], ["O", "2i", 0.0385, 0.9141, 0.2362], ["O", "2i", 0.0797, 0.695, 0.8798], ["O", "2i", 0.2444, 0.3592, 0.5698], ["O", "2i", 0.2899, 0.8852, 0.5803], ["O", "2i", 0.3885, 0.2244, 0.0834]], "relaxed_in": "r²SCAN", "starting_structure": "a guess, made by putting other elements into another crystal's structure, and relaxing or resizing it with learned potentials", "slab": {"atoms": 64, "thickness_A": 20.4, "surface_cell": {"a": 5.63, "b": 6.94, "gamma": 105.6}}}, "values": {"surface_energy_J_per_m2": 0.92, "ionisation_energy_eV": 7.73, "electron_affinity_eV": 4.53, "ionisation_energy_hse06_eV": 8.59, "electron_affinity_hse06_eV": 4.24, "gap_at_face_eV": 2.16, "filled_surface_states_above_valence_top_eV": 1.05, "tensile_surface_stress_averaged_over_directions_N_per_m": 2.2, "outer_atoms_move_out_from_slab_middle_A": {"O": -0.24}}, "ground_state": {"method": "r²SCAN", "program": "dft", "energy_above_hull_meV_per_atom": 10, "magnetic_order": "none"}, "run_times": {"this_property": ["The learned potential PET-OMat, first guess at the structure, which DFT may not use (16 atoms): 17 s on 4 vCPUs (AMD EPYC).", "The learned potential PET-OMat, screening and relaxations of candidate slabs, 3 runs (at most 128 atoms): from 2.5 min (1 face) to 16 min (18 faces) on 16 vCPUs, summing to 22 min.", "r²SCAN relaxation in a fixed cell, 6 runs (cell with vacuum): from 24 s (48 atoms, 9 k-points, 7 steps) to 51 s (96 atoms, 6 k-points, 6 steps) on 16 vCPUs (AMD EPYC), summing to 3.2 min.", "r²SCAN single point, 8 runs (cell with vacuum): from 11 s (48 atoms, 6 k-points) to 36 s (96 atoms, 9 k-points) on 16 vCPUs (AMD EPYC), summing to 2.9 min.", "r²SCAN single point, 3 runs (16 atoms): from 10 s (60 k-points) to 14 s (72 k-points) on 4 vCPUs (AMD EPYC), summing to 36 s.", "r²SCAN single point with band energies, 3 runs (cell with vacuum): from 53 s (64 atoms, 12 k-points, bands at 29 k-points) to 5.3 min (96 atoms, 9 k-points, bands at 20 k-points) on 16 vCPUs, summing to 7.1 min.", "r²SCAN single point with band energies, 2 runs (16 atoms, bands at 1 k-point): 9 s (36 k-points) and 10 s (45 k-points) on 4 vCPUs (AMD EPYC).", "HSE06 single point with band energies (16 atoms, 36 k-points, bands at 2 k-points): 15 s on 16 vCPUs (AMD EPYC).", "HSE06 single point, 2 runs (cell with vacuum): 53 s (48 atoms, 6 k-points) and 60 s (64 atoms, 4 k-points) on 16 vCPUs (AMD EPYC).", "Together these used 9.9 vCPU-hours.", "These runs were for 3 cuts of its faces together."]}}